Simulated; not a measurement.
{"formula": "HfPdCu4", "space_group": "F-43m", "property": "plasma frequency and Fermi velocity", "method": {"name": "r²SCAN", "program": "The DFT code and BoltzTraP2 26.3.1", "known_error": "In our tests on 28 metals, its plasma frequencies missed the measured ones by 13% in the median and were mostly too high, most of all in the magnets Fe and FeSn, at 1.7 and 2.6 times the measured."}, "notes": ["BoltzTraP2 interpolated the bands from 1440 irreducible k-points. The sums over the Fermi surface are at 300 K, without spin–orbit coupling. The plasma frequency is Drude's, unscreened. All electrons are taken to have one mean free path λ, which isn't calculated. Correlations that make electrons heavier are left out."], "values": {"plasma_frequency_eV": 3.08, "rms_fermi_velocity_1e5_m_per_s": 3.92, "resistivity_times_mean_free_path_1e-16_ohm_m2": 23.3}, "structure": {"cell": {"a": 6.833}, "sites": [["Hf", "4a", 0, 0, 0], ["Pd", "4c", 0.25, 0.25, 0.25], ["Cu", "16e", 0.6245, 0.6245, 0.6245]], "relaxed_in": "r²SCAN", "starting_structure": "a calculated one from the Open Quantum Materials Database"}, "ground_state": {"method": "r²SCAN", "program": "dft", "energy_above_hull_meV_per_atom": 0, "magnetic_order": "none"}, "notes_on_the_results": {"notes": ["On their own k-mesh, these sums have 0.31 states per eV and atom at the Fermi level."]}, "run_times": {"this_property": ["r²SCAN single point with band energies, 7 runs (6 atoms, 8×8×8 k-mesh): from 15 s (bands at 45 k-points) to 44 s (bands at 320 k-points) on 4 vCPUs (AMD EPYC), summing to 3.4 min.", "r²SCAN single point with band energies, 3 runs (6 atoms, 8×8×8 k-mesh): from 13 s (bands at 560 k-points) to 18 s (bands at 720 k-points) on 16 vCPUs (AMD EPYC), summing to 49 s.", "BoltzTraP2, band interpolation and Boltzmann transport, 5 runs (6 atoms, 3 bands): from 6 s (45 irreducible k-points) to 30 s (1,440 irreducible k-points) on 4 vCPUs (AMD EPYC), summing to 57 s.", "Together these used 31 vCPU-minutes."]}}